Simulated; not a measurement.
{"formula": "C14H14Br4Hg2S2", "space_group": "C2/c", "property": "orbital make-up of the electronic states", "method": {"name": "r²SCAN+rVV10, with Löwdin's projections of the states", "program": "our DFT code", "known_error": "In our tests on 61 crystals, our DFT code and VASP agreed within 0.05 eV on a centre and 1 point on a share nine times in ten, but another choice of orbitals often changes a share by 10 to 60% of itself, and typically moves a centre by 0.1 eV, or by 0.3 for an early metal's d and 0.7 for a metal's p."}, "notes": ["Our DFT code projects the states on free atoms' orbitals, made orthogonal by Löwdin's method, and our own script averages over energy, so counts and shares are approximate.", "A shell's centre is the mean energy of the middle 80% of its filled states, over all its element's atoms, and its marks are the means around their 10% and 90% points. Its count includes its share of the bonds, so a formally empty shell has one too.", "Energies are from the valence-band top, and states are counted down to −12 eV, or −17 for Hg 5d, C 2p, S 3p and Br 4p. A shell may have gaps between its marks, so its centre is a mean and needn't be a level. Weight in a distant band can pull a mark far out, and the centre too.", "The shares of the highest filled and the lowest empty state are means over any states that are degenerate with them. Those within 0.3 eV can differ, since a flatter band nearby can outweigh that state.", "These states are calculated without spin–orbit coupling, which would split Br 4p and Hg 5d.", "The remaining notes are on the crystal's structure and ground state.", "In a crystal of molecules, the gap in r²SCAN+rVV10 was typically 35 to 45% narrower than by G₀W₀ in our tests."], "caution": "Some of these results are doubtful; see the notes after them.", "values": {"filled_shells": {"Hg 5d": {"electrons_per_atom": 9.9, "centre_eV": -5.65, "lower_mark_eV": -6.2, "upper_mark_eV": -4.5}, "C 2p": {"electrons_per_atom": 3.2, "centre_eV": null, "lower_mark_eV": null, "upper_mark_eV": -0.5}, "H 1s": {"electrons_per_atom": 0.7, "centre_eV": -5.22, "lower_mark_eV": -9.5, "upper_mark_eV": -2.5}, "S 3p": {"electrons_per_atom": 4.1, "centre_eV": null, "lower_mark_eV": null, "upper_mark_eV": -0.1}, "Br 4p": {"electrons_per_atom": 5.5, "centre_eV": -1.37, "lower_mark_eV": -3.8, "upper_mark_eV": -0.4}}, "shares_within_0.3_eV_of_the_valence_band_top_percent": {"S 3p": 36, "C 2p": 33, "Br 4p": 24, "Hg 5d": 4, "H 1s": 1, "the rest": 2}, "shares_within_0.3_eV_of_the_conduction_band_bottom_percent": {"Br 4p": 34, "S 3p": 5, "C 2p": 3, "Hg 5d": 2, "H 1s": 1, "the rest": 55}, "shares_of_the_highest_filled_state_percent": {"S 3p": 47, "Br 4p": 29, "C 2p": 14, "Hg 5d": 6, "H 1s": 2, "the rest": 2}, "shares_of_the_lowest_empty_state_percent": {"Br 4p": 31, "S 3p": 6, "C 2p": 5, "Hg 5d": 2, "H 1s": 2, "the rest": 55}}, "structure": {"cell": {"a": 21.585, "b": 11.587, "c": 7.81, "beta": 101.93}, "sites": [["Hg", "8f", 0.0838, 0.0924, 0.1943], ["C", "8f", 0.0735, 0.4707, 0.8721], ["C", "8f", 0.0931, 0.4182, 0.3421], ["C", "8f", 0.1121, 0.3766, 0.8586], ["C", "8f", 0.1521, 0.4022, 0.2995], ["C", "8f", 0.1713, 0.3933, 0.8188], ["C", "8f", 0.1914, 0.4962, 0.2877], ["C", "8f", 0.2209, 0.2137, 0.4673], ["H", "8f", 0.0278, 0.4572, 0.9053], ["H", "8f", 0.063, 0.3449, 0.3518], ["H", "8f", 0.0959, 0.2901, 0.8791], ["H", "8f", 0.1885, 0.2137, 0.5579], ["H", "8f", 0.2022, 0.32, 0.814], ["H", "8f", 0.2372, 0.4821, 0.2542], ["H", "8f", 0.2333, 0.1243, 0.446], ["S", "8f", 0.1787, 0.2625, 0.2526], ["Br", "8f", 0.014, 0.1683, 0.5064], ["Br", "8f", 0.1504, 0.0616, 0.8739]], "relaxed_in": "r²SCAN+rVV10", "starting_structure": "a measured one from the Crystallography Open Database"}, "ground_state": {"method": "r²SCAN+rVV10", "program": "our DFT code", "energy_above_hull_meV_per_atom": 111, "magnetic_order": "none"}, "notes_on_the_results": {"notes": ["Part of C 2p lies far down, among the s bands, which pull its lower mark down to −11.0 eV, and can pull its centre too, which comes out at −4.68 eV, so neither is given as a value.", "Part of S 3p lies far down, among the s bands, which pull its lower mark down to −8.0 eV, and can pull its centre too, which comes out at −2.71 eV, so neither is given as a value.", "The rest of the states lies in shells that aren't named, such as most elements' outer s, or in no orbital, as between the atoms. At the conduction-band bottom it is so large that the named shells are a poor description. Most metals' empty p shells aren't projected on, so their neighbours' counts and shares take in part of that weight.", "The remaining notes are on the crystal's structure and ground state.", "Its volume ends 5% smaller than in the measured structure from which it began. The calculation leaves out thermal and zero-point expansion."]}, "run_times": {"this_property": ["Our DFT code, r²SCAN+rVV10 single point with density of states (72 atoms, 36 k-points, 288-point k-mesh for the density of states): 2.8 min on 16 vCPUs (AMD EPYC)."]}}